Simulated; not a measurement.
{"formula": "Li2NiNpO6", "space_group": "P1", "property": "orbital make-up of the electronic states", "method": {"name": "r²SCAN+U (U = 2.4 eV on Ni and 1 eV on Np), with Löwdin's projections of the states", "program": "dft", "known_error": "We haven't tested it with a U on an f shell, and without a U another choice of orbitals often changes a share by 10 to 60% of itself, and typically moves a centre by 0.1 eV, or by 0.3 for an early metal's d and 0.7 for a metal's p."}, "notes": ["The DFT code projects the states on free atoms' orbitals, made orthogonal by Löwdin's method, and our own script averages over energy, so counts and shares are approximate.", "A shell's centre is the mean energy of the middle 80% of its filled states, over all its element's atoms, and its marks are the means around their 10% and 90% points. Its count includes its share of the bonds, so a formally empty shell has one too.", "What a shell has below the lowest energy that is counted, as in the 2s bands of N, O and F, is left out, so its count can be short.", "Energies are from the valence-band top, and states are counted down to −12 eV. A shell may have gaps between its marks, so its centre is a mean and needn't be a level. Weight in a distant band can pull a mark far out, and the centre too.", "The U lowers the filled states of the shell that it acts on and raises the empty ones, so these figures depend on its size.", "In reality the 5f states of Np are much changed by spin–orbit coupling and by correlation, which are left out, so their figures are only a rough guide.", "The shares of the highest filled and the lowest empty state are means over any states that are degenerate with them. Those within 0.3 eV can differ, since a flatter band nearby can outweigh that state.", "The rest of the states lies in shells that aren't named, such as most elements' outer s, or in no orbital, as between the atoms. Most metals' empty p shells aren't projected on, so their neighbours' counts and shares take in part of that weight.", "The d shell of Np is wide enough to take in part of the neighbours' states, so its weight in the filled states can be too high.", "The remaining notes are on the crystal's structure and ground state.", "In our tests on oxides, the gap in r²SCAN with a U missed measured ones by 0.5 eV on average, and was about as often too wide as too narrow.", "r²SCAN+U can choose the wrong magnetic order, or give one to a crystal that really has none."], "caution": "The crystal's structure or ground state is in some doubt; see the notes after the results.", "structure": {"cell": {"a": 5.084, "b": 5.11, "c": 5.395, "alpha": 61.63, "beta": 89.44, "gamma": 62.06}, "sites": [["Li", "1a", 0, 0, 0], ["Li", "1a", 0.4445, 0.0345, 0.4801], ["Ni", "1a", 0.2561, 0.4427, 0.8563], ["Np", "1a", 0.754, 0.4467, 0.3553], ["O", "1a", 0.0395, 0.2901, 0.1174], ["O", "1a", 0.1372, 0.3031, 0.6336], ["O", "1a", 0.3725, 0.5517, 0.1074], ["O", "1a", 0.4995, 0.5726, 0.6192], ["O", "1a", 0.6566, 0.9188, 0.1308], ["O", "1a", 0.8536, 0.9749, 0.6048]], "relaxed_in": "r²SCAN+U (U = 2.4 eV on Ni and 1 eV on Np)", "starting_structure": "a calculated one from the Alexandria database"}, "values": {"filled_shells": {"Ni 3d": {"electrons_per_atom": 8.0, "centre_eV": -3.5, "lower_mark_eV": -5.3, "upper_mark_eV": -1.1}, "Np 6d": {"electrons_per_atom": 1.8, "centre_eV": -3.9, "lower_mark_eV": -5.3, "upper_mark_eV": -2.2}, "Np 5f": {"electrons_per_atom": 3.5, "centre_eV": -2.41, "lower_mark_eV": -4.1, "upper_mark_eV": -0.9}, "O 2p": {"electrons_per_atom": 4.7, "centre_eV": -2.62, "lower_mark_eV": -4.9, "upper_mark_eV": -0.7}}, "shares_within_0.3_eV_of_the_valence_band_top_percent": {"O 2p": 77, "Np 5f": 10, "Ni 3d": 7, "the rest": 6}, "shares_within_0.3_eV_of_the_conduction_band_bottom_percent": {"O 2p": 40, "Ni 3d": 28, "Np 5f": 25, "Np 6d": 2, "the rest": 5}, "shares_of_the_highest_filled_state_percent": {"O 2p": 69, "Np 5f": 17, "Ni 3d": 8, "the rest": 6}, "shares_of_the_lowest_empty_state_percent": {"Np 5f": 37, "O 2p": 35, "Ni 3d": 23, "the rest": 5}, "other_spins_edge_below_the_valence_band_top_eV": 0.22, "other_spins_edge_above_the_conduction_band_bottom_eV": 0.63, "top_and_bottom_have_opposite_spins": false}, "ground_state": {"method": "r²SCAN+U", "program": "dft", "energy_above_hull_meV_per_atom": 140, "magnetic_order": "ferromagnetic"}, "notes_on_the_results": {"notes": ["The remaining notes are on the crystal's structure and ground state.", "The electrons with a U may settle in several states, and this is the lowest that a search found in this cell."]}, "run_times": {"this_property": ["r²SCAN+U single point with density of states (10 atoms, 7×7×7 k-mesh, 2,028-point k-mesh for the density of states, spin-polarised): 3.7 min on 16 vCPUs (Intel Xeon)."]}}